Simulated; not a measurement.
{"formula": "Sc2O2IBr", "space_group": "C2/m", "property": "refractive index and optical absorption", "method": {"name": "r²SCAN+rVV10 by independent particles, moved to HSE06's gap, without excitons, local fields, phonons or spin–orbit coupling", "program": "dft", "known_error": "In our tests on 54 crystals with direct gaps over 1.2 eV, it missed the refractive index measured below the gap by 3% on average, while Abbe numbers were about a quarter too high, and absorption near the edge was often only half the measured."}, "notes": ["Local fields would lower the index and the absorption most for light polarised perpendicular to its layers. In our tests on four layered semiconductors, that index less the one within the layers was 0.2 to 0.6 too high, so a large birefringence may be half the real one, and a small one many times too small or of the wrong sign. If p, d or f levels of I form a band edge, spin–orbit coupling mixes them, which can brighten a weak or forbidden transition, though not one that parity forbids, and can shrink the spread between polarisations.", "The onsets share the error of HSE06's gap. In our tests on 150 semiconductors to which it gave 1 to 4 eV, HSE06 missed the measured gap by 0.3 eV on average, and was up to about 1 eV too narrow in ionic ones.", "The remaining notes are on the crystal's structure and ground state.", "The gap in r²SCAN+rVV10 is typically 20 to 30% too narrow, by our tests.", "With spin–orbit coupling a gap in r²SCAN+rVV10 is usually too narrow, so it needn't be nearer the real one than the gap without."], "caution": "Some of these results are doubtful; see the notes after them.", "structure": {"cell": {"a": 18.515, "b": 3.82, "c": 7.094, "beta": 93.04}, "sites": [["Sc", "4i", 0.196, 0, 0.1166], ["Sc", "4i", 0.1985, 0, 0.6189], ["O", "4i", 0.2555, 0, 0.3715], ["O", "4i", 0.2575, 0, 0.8807], ["I", "4i", 0.4058, 0, 0.6459], ["Br", "4i", 0.0883, 0, 0.8486]], "relaxed_in": "r²SCAN+rVV10", "starting_structure": "a calculated one, made by putting other elements into a structure from the Materials Project or the Crystallography Open Database and relaxing it with the learned potential PET-OMat"}, "values": {"refractive_index_at_long_wavelengths": 2.08, "electronic_permittivity": 4.33, "refractive_index_at_589_nm": 2.14, "refractive_index_at_589_nm_by_polarisation": {"perpendicular to the bc plane": 2.09, "along b": 2.15, "along c": 2.19}, "birefringence_at_long_wavelengths": 0.089, "birefringence_at_589_nm": 0.1, "abbe_number": 24, "onset_of_direct_absorption_at_1_per_μm_eV": 4.42, "onset_above_band_gap_eV": 0.68, "onset_of_direct_absorption_at_10_per_μm_eV": 4.77, "direct_absorption_at_589_nm_per_μm": 0, "efficiency_of_an_ideal_solar_cell_0.5_μm_thick_by_direct_absorption_percent": 0.0}, "ground_state": {"method": "r²SCAN+rVV10", "program": "dft", "energy_above_hull_meV_per_atom": 0, "magnetic_order": "none"}, "notes_on_the_results": {"notes": ["Every transition is moved up by 0.92 eV, which makes the least direct gap 4.02 eV, as in HSE06. The band gap in HSE06 is 3.74 eV, and without phonons nothing is absorbed between the two.", "The transition across r²SCAN+rVV10's least direct gap, at Γ, is weak: its Kane energy 2|p|²/m is 0.03 eV, as a mean over polarisations. The first transition at that point whose mean Kane energy is 1 eV or more lies 0.56 eV higher.", "Direct absorption that is under 1 per μm, but can still matter in a thick piece, begins at the least direct gap of 4.02 eV.", "Some polarisation reaches 1 per μm at 4.28 eV, and at 4.62 eV all of them do, a spread of 0.35 eV. The first polarisation lies at 24° from c and the last at 26° from a, 85° apart. In between, the strongest absorption falls back to 1.3 per μm, at 4.41 eV.", "Up to 11 eV, the mean ε₂, smoothed by 0.1 eV, has peaks of 5.6 at 5.8 eV, 5.9 at 7.4 eV and 5.6 at 9.4 eV.", "Spin–orbit coupling, which is left out, narrows the least direct gap by 0.16 eV, and may move the onsets by as much."]}, "run_times": {"this_property": ["HSE06 single point with band energies (12 atoms, 48 k-points, bands at 4 k-points): 22 s on 16 vCPUs (AMD EPYC).", "r²SCAN+rVV10 single point with independent-particle optics (12 atoms, 80 k-points, 40-point k-mesh for the optics, 126 bands, k·p interpolation between the k-points): 80 s on 4 vCPUs (AMD EPYC).", "r²SCAN+rVV10 single point with independent-particle optics (12 atoms, 80 k-points, 1 k-point for the optics, 43 empty bands): 38 s on 4 vCPUs (AMD EPYC).", "Together these used 14 vCPU-minutes."]}}